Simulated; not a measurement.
{"formula": "MgZnTe2", "space_group": "Cm", "property": "phonon spectrum", "method": {"name": "harmonic phonons by finite displacements in r²SCAN+rVV10", "program": "The DFT code for the forces and phonopy 4.13 for the dynamical matrices, with our own scripts for the force constants, their interpolation and the sums", "known_error": "In our tests of r²SCAN on insulators without moments, the highest optical frequency at Γ, without any longitudinal shift, was typically 1.3% from the measured one (91 crystals) and the entropy at 298 K 1.2% (62), with nine in ten within about 6 and 4%, but one soft polar mode was 30% too low. Those tests had phonopy's usual interpolation, and not this one, which hasn't been tested against measurement. It's least sure for the softest sound waves, which it can make too stiff or too soft, and so for the displacements, above all in layers, chains or molecules."}, "notes": ["The force constants are from frozen waves at 6 distinct wavevectors, on a superlattice that is at least 8 Å across.", "The LO–TO splitting is from Born charges and ε∞ found by perturbation theory with r²SCAN.", "The optical frequencies at Γ are without the shift of the longitudinal modes.", "On a superlattice under 10 Å across the displacements may be off by 5% or more, since it has few of the long waves on which they rest.", "The sums over the modes are given whether or not the crystal survives to each temperature, and leave out anharmonicity and thermal expansion.", "An instability between the calculated wavevectors could be missed, as could a weak one to a uniform strain.", "The Debye temperature is that of a Debye spectrum with the same mean frequency, and can lie far from the usual one, which rests on the sound waves.", "Wavevectors q are in the reciprocal axes of the conventional cell.", "The values leave out spin–orbit coupling.", "The remaining notes are on the crystal's structure and ground state.", "The gap in r²SCAN+rVV10 is typically 20 to 30% too narrow, by our tests.", "With spin–orbit coupling a gap in r²SCAN+rVV10 is usually too narrow, so it needn't be nearer the real one than the gap without."], "caution": "The crystal's structure or ground state is in some doubt; see the notes after the results.", "structure": {"cell": {"a": 16.352, "b": 4.411, "c": 7.682, "beta": 117.47}, "sites": [["Mg", "2a", 0, 0, 0], ["Mg", "2a", 0.2435, 0, 0.9087], ["Zn", "2a", 0.4933, 0, 0.4899], ["Zn", "2a", 0.7493, 0, 0.4176], ["Te", "2a", 0.0528, 0, 0.7055], ["Te", "2a", 0.3096, 0, 0.3157], ["Te", "2a", 0.5658, 0, 0.2431], ["Te", "2a", 0.8096, 0, 0.8002]], "relaxed_in": "r²SCAN+rVV10", "starting_structure": "a calculated one from the Alexandria database"}, "values": {"has_imaginary_modes": false, "highest_frequency_cm-1": 301, "optical_frequencies_at_gamma_cm-1": [38, 40, 50, 51, 52, 53, 127, 129, 131, 158, 163, 166, 168, 169, 176, 248, 249, 252, 256, 277, 280], "highest_longitudinal_frequency_at_gamma_cm-1": 301, "frequencies_at_zone_boundary_cm-1": {"q = (1, 0, 0)": [32, 32, 32, 33, 40, 53, 62, 72, 89, 90, 113, 128, 158, 163, 166, 171, 178, 180, 248, 254, 256, 264, 274, 282], "q = (0, 0, 1/2)": [32, 34, 41, 47, 50, 51, 64, 78, 79, 97, 111, 120, 158, 163, 165, 166, 173, 191, 247, 247, 254, 255, 272, 301], "q = (1, 0, 1/2)": [36, 38, 38, 43, 46, 53, 68, 70, 87, 90, 116, 117, 157, 165, 166, 168, 176, 185, 246, 249, 255, 260, 281, 283], "q = (1/2, 1/2, 1/2)": [40, 50, 50, 52, 52, 55, 63, 73, 112, 127, 128, 129, 157, 160, 164, 166, 173, 174, 249, 252, 257, 262, 271, 281], "q = (1/2, 1/2, 0)": [48, 51, 59, 63, 66, 69, 72, 76, 109, 114, 120, 125, 157, 161, 165, 166, 169, 174, 248, 249, 257, 262, 263, 275]}, "dispersion_cm-1": {"(ζ, 0, 0)": {"ζ = 0": [0, 0, 0, 38, 40, 50, 51, 52, 53, 127, 129, 131, 158, 165, 166, 168, 174, 183, 248, 252, 256, 261, 280, 291], "ζ = 1/4*": [9, 10, 24, 38, 40, 47, 51, 52, 58, 125, 127, 131, 158, 165, 166, 170, 174, 182, 248, 253, 256, 262, 279, 290], "ζ = 1/2*": [18, 19, 37, 39, 44, 46, 53, 56, 65, 117, 121, 130, 158, 164, 166, 171, 175, 181, 248, 253, 256, 262, 277, 287], "ζ = 3/4*": [26, 26, 35, 37, 41, 53, 58, 68, 74, 104, 116, 129, 158, 164, 166, 171, 177, 180, 248, 253, 256, 263, 274, 283], "ζ = 1": [32, 32, 32, 33, 40, 53, 62, 72, 89, 90, 113, 128, 158, 163, 166, 171, 178, 180, 248, 254, 256, 264, 274, 282]}, "(0, ζ, 0)": {"ζ = 0": [0, 0, 0, 38, 40, 50, 51, 52, 53, 127, 129, 131, 160, 163, 168, 169, 176, 177, 249, 250, 252, 275, 277, 280], "ζ = 1/4*": [33, 34, 46, 47, 51, 66, 70, 77, 78, 122, 126, 127, 160, 162, 165, 166, 172, 177, 248, 249, 257, 268, 268, 276], "ζ = 1/2*": [49, 50, 59, 60, 66, 73, 75, 76, 103, 119, 122, 123, 158, 161, 164, 166, 169, 174, 248, 250, 256, 261, 266, 275], "ζ = 3/4*": [43, 44, 53, 55, 65, 68, 69, 79, 95, 96, 113, 120, 160, 160, 166, 169, 174, 177, 250, 252, 257, 262, 270, 276], "ζ = 1": [32, 32, 32, 33, 40, 53, 62, 72, 89, 90, 113, 128, 158, 163, 166, 171, 178, 180, 248, 254, 256, 264, 274, 282]}, "(0, 0, ζ)": {"ζ = 0": [0, 0, 0, 38, 40, 50, 51, 52, 53, 127, 129, 131, 158, 163, 166, 169, 170, 187, 248, 249, 256, 257, 279, 301], "ζ = 1/8*": [11, 11, 24, 39, 45, 49, 51, 51, 56, 125, 127, 129, 158, 164, 165, 168, 170, 188, 248, 249, 256, 257, 278, 301], "ζ = 1/4*": [20, 21, 41, 46, 49, 50, 52, 55, 64, 118, 121, 126, 158, 164, 165, 167, 171, 189, 247, 248, 255, 256, 275, 301], "ζ = 3/8*": [28, 30, 42, 49, 49, 52, 61, 68, 73, 106, 115, 122, 158, 163, 165, 166, 173, 191, 247, 247, 255, 255, 273, 301], "ζ = 1/2": [32, 34, 41, 47, 50, 51, 64, 78, 79, 97, 111, 120, 158, 163, 165, 166, 173, 191, 247, 247, 254, 255, 272, 301]}}, "density_of_states": {"bin_width_cm-1": 20, "percent_of_modes": [0, 4, 18, 12, 2, 6, 7, 4, 20, 1, 0, 0, 13, 11, 1, 0]}, "mean_frequency_cm-1": 144, "mean_frequency_by_element_cm-1": {"Mg": 237, "Zn": 132, "Te": 103}, "debye_temperature_of_the_mean_frequency_K": 276, "widest_gap_cm-1": 55, "branch_groups": [{"branches": 12, "range_cm-1": [0, 131], "kinetic_energy_percent": {"Te": 76, "Zn": 17}}, {"branches": 6, "range_cm-1": [157, 191], "kinetic_energy_percent": {"Zn": 64, "Te": 35}}, {"branches": 6, "range_cm-1": [246, 301], "kinetic_energy_percent": {"Mg": 87, "Te": 12}}], "zero_point_energy_meV_per_atom": 26.7, "vibrational_free_energy_meV_per_atom": {"50 K": 25, "100 K": 19, "200 K": -5, "298 K": -41, "600 K": -195, "1000 K": -458}, "vibrational_entropy_J_per_K_mol_atoms": {"50 K": 6.9, "100 K": 16.4, "200 K": 30.4, "298 K": 39.6, "600 K": 56.6, "1000 K": 69.2}, "isochoric_heat_capacity_J_per_K_mol_atoms": {"50 K": 10.1, "100 K": 17.3, "200 K": 22.4, "298 K": 23.7, "600 K": 24.6, "1000 K": 24.8}, "isochoric_specific_heat_at_298_K_J_per_g_K": 0.275, "mean_on_site_force_constant_N_per_m": {"Mg": 87, "Zn": 78, "Te": 107}, "rms_displacement_along_one_axis_at_298_K_Å": {"Mg": 0.138, "Zn": 0.135, "Te": 0.121}, "rms_displacement_along_one_axis_at_0_K_Å": {"Mg": 0.063, "Zn": 0.052, "Te": 0.042}, "rms_displacement_by_axis_at_298_K_Å": {"Mg": {"a": 0.139, "b": 0.141, "c": 0.136}, "Zn": {"a": 0.131, "b": 0.134, "c": 0.139}, "Te": {"a": 0.119, "b": 0.123, "c": 0.123}}}, "ground_state": {"method": "r²SCAN+rVV10", "program": "dft", "energy_above_hull_meV_per_atom": 23, "magnetic_order": "none"}, "notes_on_the_results": {"notes": ["For the interpolation, each force constant, apart from the dipoles' part, which is summed by Ewald's method, is shared among its pair's periodic images, with weights that fall as the seventh power of their distance, and the shares are then adjusted to meet Born and Huang's conditions of rotational invariance and zero stress. That leaves the modes at the superlattice's own wavevectors as they were calculated.", "The zone's boundary is listed only where a wave doubles the cell. The softest mode there has 76% of its kinetic energy on Te and 16% on Zn, and moves the atoms mostly along b.", "The dispersion's lines are in the reciprocal axes of the conventional cell, and run from Γ up to the wave that doubles the primitive cell. A point with * is interpolated, which is least sure for the lowest branches, and can make a real mode imaginary, or an imaginary one real. At ζ = 0 the longitudinal modes have their shift for that direction. On a superlattice under 10 Å across, a low mode with * can be off by half or more, as one was in our test of HfVGe.", "The remaining notes are on the crystal's structure and ground state.", "Another structure of this formula, one from Alexandria in space group I-42d, lies 7 meV per atom below the crystal."]}, "run_times": {"this_property": ["r²SCAN+rVV10 single point, 33 runs (8 atoms, 96 k-points): 18 to 33 s each on 4 vCPUs (AMD EPYC), summing to 15 min.", "r²SCAN+rVV10 single point, 98 runs (16 atoms, 48 k-points): 11 to 21 s each on 16 vCPUs (AMD EPYC), summing to 26 min.", "r²SCAN DFPT permittivity and Born charges with their ground state (8 atoms, 60 k-points, 270-point k-mesh for the density and further k-points of its own for the field's response): 78 s on 16 vCPUs (AMD EPYC).", "phonopy, phonon spectrum and thermal properties from given force constants (8 atoms): 3 s on 4 vCPUs (AMD EPYC).", "phonopy, phonon spectrum and thermal properties from given force constants (8 atoms): 14 s on 1 vCPU (Intel Xeon).", "phonopy, phonon density of states from given force constants (8 atoms): 6 s on 1 vCPU (Intel Xeon).", "phonopy, phonon dispersion from given force constants (8 atoms): 1 s on 1 vCPU (Intel Xeon).", "Together these used 8.2 vCPU-hours."]}}